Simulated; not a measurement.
{"formula": "C2H3N", "space_group": "P2_1/c", "property": "effective masses", "method": {"name": "r²SCAN+rVV10 without spin–orbit coupling or phonons, as the bare bands' conductivity masses, averaged over each edge's carriers at 300 K", "program": "The DFT code and BoltzTraP2 26.3.1"}, "notes": ["A carrier's mass is the harmonic mean over directions.", "The distance to the next band is the least at one k-point, among the states within 0.1 eV of the edge.", "Coordinates of k are in the reciprocal axes of the conventional cell.", "The remaining notes are on the crystal's structure and ground state.", "In a crystal of molecules, the gap in r²SCAN+rVV10 was typically 35 to 45% narrower than by G₀W₀ in our tests."], "caution": "Some of these results are doubtful; see the notes after them.", "structure": {"cell": {"a": 3.84, "b": 7.934, "c": 7.625, "beta": 97.95}, "sites": [["C", "4e", 0.081, 0.0346, 0.2485], ["C", "4e", 0.29, 0.1464, 0.3695], ["H", "4e", 0.061, 0.053, 0.6768], ["H", "4e", 0.1067, 0.6074, 0.3421], ["H", "4e", 0.2511, 0.5375, 0.6727], ["N", "4e", 0.4571, 0.2354, 0.4675]], "relaxed_in": "r²SCAN+rVV10", "starting_structure": "a measured one from the Crystallography Open Database"}, "values": {"electron_mass_mₑ": 2.1, "electron_masses_by_direction_mₑ": {"at 6° from c": 1.2, "along b": 2.5, "at 6° from the normal to the bc plane": 4.9}, "electron_density_of_states_mass_mₑ": 2.4, "effective_density_of_conduction_states_at_300_K_per_cm3": 9.5e+19, "conduction_bottom_at": "Γ", "distance_to_the_next_conduction_band_eV": 0.13, "hole_mass_mₑ": 6.6, "hole_masses_by_direction_mₑ": {"along [10−1]": 3.6, "along b": 7.3, "at 25° from the normal to the bc plane": 25}, "hole_density_of_states_mass_mₑ": 17, "effective_density_of_valence_states_at_300_K_per_cm3": 1.7e+21, "valence_top_at": "near k = (0.27, 0, −0.4)", "distance_to_the_next_valence_band_eV": 0.0}, "ground_state": {"method": "r²SCAN+rVV10", "program": "dft", "energy_above_hull_meV_per_atom": 232, "magnetic_order": "none"}, "notes_on_the_results": {"notes": ["The remaining notes are on the crystal's structure and ground state.", "Its volume ends 13% smaller and its cell's a ends 6% shorter than in the measured structure from which it began. The calculation leaves out thermal and zero-point expansion.", "Another structure of this formula, in space group P2_12_12_1, made of separate C₄H₆N₂ molecules, lies 90 meV per atom below the crystal."], "on_the_method": {"known_error": "We have no test on crystals of molecules or on bands as narrow as its holes', whose masses depend strongly on the functional, and whose real carriers often hop as small polarons."}}, "run_times": {"this_property": ["r²SCAN+rVV10 single point with band energies, 5 runs (24 atoms, 40 k-points): from 7 s (bands at 256 k-points) to 16 s (bands at 320 k-points) on 16 vCPUs, summing to 53 s.", "r²SCAN+rVV10 single point with band energies (24 atoms, 40 k-points, bands at 1 k-point): 8 s on 4 vCPUs (Intel Xeon).", "BoltzTraP2, band interpolation and Boltzmann transport (24 atoms, 10 bands, 591 irreducible k-points): 10 s on 4 vCPUs (Intel Xeon).", "Together these used 15 vCPU-minutes."]}}